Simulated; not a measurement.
{"formula": "NbO(PO4)", "space_group": "Pna2_1", "property": "electronic permittivity and Born charges", "method": {"name": "HSE06 perturbation theory, with the ions held, on the structure from r²SCAN", "program": "dft", "known_error": "In our tests of HSE06 on 19 crystals without moments, the electronic permittivity was typically 2% from the measured one, and at worst 35% too low."}, "notes": ["The indices and the reflectance, at normal incidence, hold well below the gap and above the vibrations, and the polarisability is by Clausius and Mossotti's relation. A single permittivity is a mean over directions, and the single index and the reflectance follow from the mean electronic permittivity. The principal indices are listed lowest first, and the birefringence is their spread.", "Tensors have x along a and y in the plane of a and b, and a Born tensor is that of the atom at its site's listed position, with a row for each direction of the field. An element's sites are numbered in the structure's order.", "The structure's stability wasn't tested in HSE06.", "The remaining notes are on the crystal's structure and ground state.", "The gap in r²SCAN is typically 20 to 30% too narrow, by our tests."], "structure": {"cell": {"a": 11.329, "b": 6.703, "c": 5.35}, "sites": [["Nb", "4a", 0.0624, 0.1676, 0], ["P", "4a", 0.154, 0.4716, 0.4895], ["O", "4a", 0.005, 0.017, 0.2723], ["O", "4a", 0.082, 0.6652, 0.5008], ["O", "4a", 0.1221, 0.3363, 0.7078], ["O", "4a", 0.1329, 0.3696, 0.2394], ["O", "4a", 0.2147, 0.0272, 0.0063]], "relaxed_in": "r²SCAN", "starting_structure": "a calculated one from the Materials Project"}, "values": {"electronic_permittivity": 3.56, "refractive_index": 1.89, "principal_refractive_indices": [1.843, 1.875, 1.941], "birefringence": 0.098, "reflectance_below_the_gap": 0.094, "electronic_polarisability_Å3_per_formula_unit": 11.2, "electronic_permittivity_tensor": [[3.39, 0, 0], [0, 3.52, 0], [0, 0, 3.77]], "born_charges_e": [{"site": "Nb", "mean": 7.94, "tensor": [[7.03, 0.27, -0.19], [0.19, 7.75, -0.42], [0.26, 0.53, 9.05]]}, {"site": "P", "mean": 5.2, "tensor": [[5.59, 0.13, 0.16], [0.24, 5.32, 0.26], [-0.13, -0.22, 4.68]]}, {"site": "O1", "mean": -3.22, "tensor": [[-1.73, -1.26, 1.41], [-1.26, -3.0, 2.26], [1.97, 3.11, -4.91]]}, {"site": "O2", "mean": -2.45, "tensor": [[-2.88, 1.6, 0], [2.07, -3.31, -0.08], [0.06, 0, -1.15]]}, {"site": "O3", "mean": -2.45, "tensor": [[-1.52, -0.63, 0.81], [-0.65, -2.51, 1.7], [0.77, 1.57, -3.3]]}, {"site": "O4", "mean": -2.44, "tensor": [[-1.58, -0.67, -0.8], [-0.69, -2.56, -1.68], [-0.73, -1.52, -3.19]]}, {"site": "O5", "mean": -2.59, "tensor": [[-4.91, 1.51, 0.06], [1.23, -1.68, -0.02], [0.02, -0.02, -1.17]]}]}, "ground_state": {"method": "r²SCAN", "program": "dft", "energy_above_hull_meV_per_atom": 0, "magnetic_order": "none"}, "run_times": {"this_property": ["HSE06 single point (28 atoms, 12 k-points): 33 s on 16 vCPUs (AMD EPYC).", "HSE06 DFPT permittivity and Born charges with their ground state (28 atoms, 12 k-points, further k-points of its own for the field's response): 2.7 min on 16 vCPUs (AMD EPYC).", "Together these used 53 vCPU-minutes."]}}